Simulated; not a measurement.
{"formula": "Pt12AgIn3", "space_group": "P4/mmm", "property": "relaxed structure and formation energy", "method": {"name": "r²SCAN", "program": "our DFT code", "known_error": "On alloys and other crystals with few anions or none in our tests, it missed measured formation enthalpies by 0.05 eV per atom and volumes by 1.5% on average. Its competing phases and elements may have used any of our builds. Put on one zero, their energies agreed within 0.13 meV per atom in nine of ten, but about one magnetic run in fifty ended in another state."}, "notes": ["A learned potential took the relaxation's first steps, and DFT finished it. No distortion of lower symmetry was looked for, except any that an order of spins or orbitals brings, so the crystal may be unstable against one.", "The values with spin–orbit coupling rest on a further run, with no atom moved. All the others leave it out. In our tests on six compounds, our DFT code and VASP differed by 0.01 eV per atom on average in the coupling's effect on the formation energy.", "The hull is built from a list of measured and predicted phases of these elements, in the same method. Most of those were relaxed by a learned potential and then loosely by DFT, which in a few left the potential's cell as it was.", "In our tests the cohesive energies of 22 transition metals missed by 0.4 eV per atom on average, and a compound carries its elements' errors in proportion.", "The states at the Fermi level are averaged over about 0.1 eV.", "A label such as Pt1 counts that element's sites, in the structure's order.", "The formation energy is relative to fcc Pt, fcc Ag and tetragonal In.", "Our list of phases has no other structure of this formula, so none was compared."], "values": {"formation_energy_eV_per_atom": -0.313, "energy_above_hull_meV_per_atom": 22, "cohesive_energy_eV_per_atom": 5.2, "band_gap_eV": 0.0, "states_at_fermi_level_per_eV_per_atom": 0.94, "unenhanced_sommerfeld_coefficient_mJ_per_K2_per_mol_of_atoms": 2.22, "density_g_per_cm3": 18.06, "volume_Å3_per_atom": 16.05, "magnetic_order": "none", "formation_energy_with_spin_orbit_eV_per_atom": -0.285, "band_gap_with_spin_orbit_eV": 0.0, "states_at_fermi_level_with_spin_orbit_per_eV_per_atom": 0.84, "dimensions_of_bonding": 3, "is_polar": false, "nearest_neighbours_Å": {"Pt–Ag": 2.81, "Pt–Pt": 2.81, "Pt–In": 2.82}, "neighbours": {"Pt1": "8 Pt at 2.81 Å and 4 Ag at 2.84 Å [cuboctahedron]", "Pt2, Pt3 and Pt5": "4 In at 2.84 Å and 8 Pt at 2.83 to 2.84 Å [cuboctahedron]", "Pt4": "8 Pt (2 at 2.81, 2 at 2.83 and 4 at 2.84 Å), 2 Ag at 2.81 Å and 2 In at 2.82 Å [cuboctahedron]", "Ag": "12 Pt (8 at 2.81 and 4 at 2.84 Å) [cuboctahedron]", "In1 and In2": "12 Pt at 2.82 to 2.84 Å [cuboctahedron]"}, "shortest_distances_of_other_pairs_Å": {"Ag–In": 3.95}, "lowest_mixture_of_other_formulas": [{"formula": "Pt3In", "space_group": "Pm-3m", "share_of_atoms": 0.75, "formation_energy_eV_per_atom": -0.433, "structure_is_from": "the Materials Project"}, {"formula": "PtAg", "space_group": "R-3m", "share_of_atoms": 0.125, "formation_energy_eV_per_atom": -0.082, "structure_is_from": "the Materials Project"}, {"formula": "Pt", "share_of_atoms": 0.125}], "energy_above_that_mixture_meV_per_atom": 22}, "structure": {"cell": {"a": 4.013, "c": 15.941}, "sites": [["Pt", "1a", 0, 0, 0], ["Pt", "1b", 0, 0, 0.5], ["Pt", "2g", 0, 0, 0.2487], ["Pt", "4i", 0, 0.5, 0.1238], ["Pt", "4i", 0, 0.5, 0.374], ["Ag", "1c", 0.5, 0.5, 0], ["In", "1d", 0.5, 0.5, 0.5], ["In", "2h", 0.5, 0.5, 0.248]], "relaxed_in": "r²SCAN", "before_relaxation": {"source": "a calculated one from the Alexandria database", "space_group": "P4/mmm", "cell": {"a": 4.056, "c": 15.998}, "sites": [["Pt", "1a", 0, 0, 0], ["Pt", "1b", 0, 0, 0.5], ["Pt", "2g", 0, 0, 0.2487], ["Pt", "4i", 0, 0.5, 0.1236], ["Pt", "4i", 0, 0.5, 0.3739], ["Ag", "1c", 0.5, 0.5, 0], ["In", "1d", 0.5, 0.5, 0.5], ["In", "2h", 0.5, 0.5, 0.2479]]}}, "notes_on_the_results": {"notes": ["The relaxed crystal is itself among the listed phases, one from Alexandria.", "No lower state came from starting with parallel or opposed spins."]}, "run_times": {"relaxation_and_ground_state": ["The learned potential PET-MAD, first guess at the structure, which DFT may not use (16 atoms): 9 s on 4 vCPUs (AMD EPYC).", "Our DFT code, r²SCAN single point, 14 runs (16 atoms): from 16 s (32 k-points, spin-polarised) to 80 s (144 k-points, spin-polarised, light settings) on 4 vCPUs, summing to 9.4 min.", "Our DFT code, r²SCAN single point (16 atoms, 864 k-points): 20 s on 16 vCPUs (AMD EPYC).", "Our DFT code, r²SCAN relaxation, 2 runs (16 atoms, 4 steps): 13 s (243 k-points) and 31 s (864 k-points) on 16 vCPUs (AMD EPYC).", "Our DFT code, r²SCAN single point with band energies (16 atoms, 196 k-points, bands at 103 k-points): 14 s on 16 vCPUs (AMD EPYC).", "Our DFT code, r²SCAN single point with density of states (16 atoms, 98 k-points, 784-point k-mesh for the density of states): 19 s on 16 vCPUs (AMD EPYC).", "Our DFT code, r²SCAN+SOC single point with density of states (16 atoms, 98 k-points, 784-point k-mesh for the density of states): 40 s on 16 vCPUs (AMD EPYC).", "Together these used 75 vCPU-minutes."]}}